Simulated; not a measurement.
{"formula": "YPt2Si", "space_group": "Pnma", "property": "plasma frequency and Fermi velocity", "method": {"name": "r²SCAN", "program": "The DFT code and BoltzTraP2 26.3.1", "known_error": "In our tests on 28 metals, its plasma frequencies missed the measured ones by 13% in the median and were mostly too high, most of all in the magnets Fe and FeSn, at 1.7 and 2.6 times the measured."}, "notes": ["BoltzTraP2 interpolated the bands from 140 irreducible k-points. The sums over the Fermi surface are at 300 K, without spin–orbit coupling. The plasma frequency is Drude's, unscreened. All electrons are taken to have one mean free path λ, which isn't calculated. Correlations that make electrons heavier are left out."], "caution": "The crystal's structure or ground state is in some doubt; see the notes after the results.", "values": {"plasma_frequency_eV": 2.81, "rms_fermi_velocity_1e5_m_per_s": 3.72, "resistivity_times_mean_free_path_1e-16_ohm_m2": 24.8, "lowest_plasma_frequency_eV": 2.29, "highest_plasma_frequency_eV": 3.07, "resistivity_times_mean_free_path_along_best_axis_1e-16_ohm_m2": 21.1, "resistivity_times_mean_free_path_along_worst_axis_1e-16_ohm_m2": 36.4}, "structure": {"cell": {"a": 7.309, "b": 6.927, "c": 5.512}, "sites": [["Y", "4c", 0.0266, 0.25, 0.1367], ["Pt", "8d", 0.1801, 0.0512, 0.5916], ["Si", "4c", 0.3783, 0.25, 0.8634]], "relaxed_in": "r²SCAN", "starting_structure": "a calculated one from the Materials Project"}, "ground_state": {"method": "r²SCAN", "program": "dft", "energy_above_hull_meV_per_atom": 0, "magnetic_order": "none"}, "notes_on_the_results": {"notes": ["The plasma frequency is 3.07 eV along b, 2.99 along c and 2.29 along a, with a root mean square of 2.81.", "The resistivity times λ is 21.1 × 10⁻¹⁶ Ω m² along c, 21.6 along b and 36.4 along a, with a harmonic mean of 24.8.", "The remaining notes are on the crystal's structure and ground state.", "Learned potentials relaxed some other structures of this formula and put them higher, and DFT didn't calculate them, so one may still be lower."]}, "run_times": {"this_property": ["r²SCAN single point with band energies, 3 runs (16 atoms, 160 k-points): from 12 s (bands at 60 k-points) to 22 s (bands at 320 k-points) on 16 vCPUs (AMD EPYC), summing to 51 s.", "BoltzTraP2, band interpolation and Boltzmann transport, 2 runs (16 atoms, 7 bands): 3 s (60 irreducible k-points) and 3 s (140 irreducible k-points) on 4 vCPUs (AMD EPYC).", "Together these used 14 vCPU-minutes."]}}